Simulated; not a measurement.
{"formula": "HfZrO4", "space_group": "P-1", "property": "barrier to an ion's migration", "of": {"ion": "O", "charge": -2, "mechanism": "vacancy", "path": "the easiest that leads in all three directions"}, "method": {"name": "r²SCAN in a supercell, on paths from nudged elastic bands in the learned potential PET-MAD", "program": "The DFT code, with UPET 0.3.1 and ASE 3.30 for the paths", "known_error": "For doubly charged ions in crystals without moments we have compared only four barriers with measurements, which plain r²SCAN missed by 0.1 to 0.3 eV, three of them too low."}, "notes": ["The barrier is the least energy, above the lowest form of one isolated vacancy, at which the hops that were found join into one network in three directions. The energy to make the vacancy, its binding to other defects, and zero-point motion are left out.", "The supercell has 48 atoms and repeats every 8.5 Å, with the crystal's lattice held. The vacancy is made by removing O²⁻, against a uniform background charge, so no polaron goes with it.", "The potential's own values come from structures that the learned potential PET-MAD relaxed and DFT didn't. The potential was trained on r²SCAN, and has no notion of charge.", "An element's sites are numbered in the order in which the structure lists them.", "Fixed settings of the search for hops, unless a run says otherwise: BFGS relaxes the defect's forms to 0.015 eV/Å or for 150 steps, whichever comes first. A band starts with 5 to 9 images between its ends, and has springs of 1 eV/Å² and the improved tangent. FIRE moves it to 0.3 eV/Å or for 25 steps, and then, with its top image climbing and looser limits for the others, to 0.04 eV/Å or for 80 steps. A band that passes a resting place is split there. A top image that hasn't settled is then moved on its own, by BFGS. A hop is given up if its ends relax to other places, if over 0.12 eV/Å is left on its top image, or if an atom jumps over 2.2 Å between images. In a larger cell BFGS relaxes each form and saddle to 0.01 eV/Å or for 110 steps, with a saddle kept from moving along its band. Any band still running 120 minutes into the search is stopped, and so is any relaxation at 180 minutes.", "Fixed settings of DFT's correction of a hop: it takes up to 10 quasi-Newton steps, which start from the potential's force constants and move no atom over 0.2 Å. They end once the next is predicted to change the energy by under 0.02 eV, or 0.06 after the last that is allowed, and that change is added. A saddle whose first forces reach 0.15 eV/Å (rms) is also tested by a step off it, if any step is left.", "The values leave out spin–orbit coupling.", "The remaining notes are on the crystal's structure and ground state.", "The gap in r²SCAN is typically 20 to 30% too narrow, by our tests."], "caution": "Some of these results are doubtful; see the notes after them.", "values": {"barrier_in_all_three_directions_eV": 1.06, "hops_calculated_in_DFT": [{"between": "O4 and O3", "length_Å": 2.78, "saddle_above_the_lowest_form_eV": 0.82}, {"between": "O3 and O2", "length_Å": 2.54, "saddle_above_the_lowest_form_eV": 0.83}, {"between": "O4 and O4", "length_Å": 2.56, "saddle_above_the_lowest_form_eV": 0.91}, {"between": "O4 and O3", "length_Å": 2.81, "saddle_above_the_lowest_form_eV": 0.91}, {"between": "O2 and O2", "length_Å": 2.56, "saddle_above_the_lowest_form_eV": 1.05}, {"between": "O3 and O3", "length_Å": 2.59, "direction": "along [1 −2 2]", "saddle_above_the_lowest_form_eV": 1.06}, {"between": "O4 and O3", "length_Å": 2.84, "saddle_above_the_lowest_form_eV": 1.21}, {"between": "O4 and O3", "length_Å": 2.83, "saddle_above_the_lowest_form_eV": 1.34}, {"between": "O1 and O1", "length_Å": 2.6, "saddle_above_the_lowest_form_eV": 1.38}], "energy_above_the_lowest_form_eV": {"O4": 0.0, "O3": 0.02, "O2": 0.73}, "neighbours_of_the_moving_ion": {"at_the_limiting_saddle": "2 Zr at 1.90 Å and 4 O at 2.54 to 2.73 Å", "nearest_other_atom_there": "O at 2.97 Å", "nearest_Zr_there_had_they_not_moved": "1.66 Å", "nearest_Zr_when_it_is_on_its_lattice_site": "2 at 2.06 to 2.15 Å"}, "by_the_learned_potential_alone": {"barrier_in_all_three_directions_without_size_correction_eV": 1.37, "energies_along_the_limiting_hop_without_size_correction_eV": [0.11, 0.49, 1.13, 1.37, 1.08, 0.45, 0.12], "limiting_hop_bows_by_Å": 0.0}}, "structure": {"cell": {"a": 5.134, "b": 5.204, "c": 5.313, "alpha": 89.89, "beta": 80.57, "gamma": 89.85}, "sites": [["Hf", "2i", 0.223, 0.4588, 0.2084], ["Zr", "2i", 0.2246, 0.0427, 0.7095], ["O", "2i", 0.0505, 0.7553, 0.9783], ["O", "2i", 0.052, 0.7404, 0.4781], ["O", "2i", 0.429, 0.1673, 0.3436], ["O", "2i", 0.4319, 0.3343, 0.8448]], "relaxed_in": "r²SCAN", "starting_structure": "an ordered model of a disordered alloy, made by putting other elements into a structure from the Materials Project or the Crystallography Open Database and relaxing it with the learned potential PET-OMat"}, "ground_state": {"method": "r²SCAN", "program": "dft", "energy_above_hull_meV_per_atom": 0, "magnetic_order": "none"}, "notes_on_the_results": {"notes": ["As the potential relaxes it in this supercell, without DFT, the vacancy is lowest at O4. It is 0.11 eV higher at O3, 0.55 eV higher at O2 and 0.57 eV higher at O1.", "The barrier isn't corrected for the strain between the defect and its periodic copies, which is often worth 0.1 eV. The potential's correction, from a cell of 288 atoms (15.9 Å), wasn't applied, since its energies, on structures that it relaxed and DFT didn't, shift there against each other by up to 0.56 eV, which is more than strain would explain, so the cell's size may matter more than usual. By a sum over point charges, the charge's interaction with its copies makes the barrier too high by about 0.7 eV divided by the static permittivity, which wasn't calculated.", "On the potential's vacancy and saddle, r²SCAN found forces of 0.20 eV/Å (rms). Relaxing them in r²SCAN moved atoms by up to 0.07 Å. That took 1 step for the vacancy and 1 step for the saddle.", "The easiest path, which crosses the crystal along c, takes 0.91 eV, by a calculation that rests partly on structures which only the potential relaxed.", "In the supercell the potential has 0.87 eV for the saddle that limits its own easiest path, and on the same structures, with no atom moved, a second potential, PET-OMat, has 0.90 eV.", "The search follows a limited number of forms and hops, and can miss a lower path. Of 29 candidate hops, 10 were followed to a saddle."]}, "run_times": {"this_property": ["The learned potential PET-MAD, relaxations and nudged elastic bands for a vacancy's hops (47 atoms, at least 10 paths, minima and saddles relaxed again with 287 atoms): 6.7 min on 16 vCPUs (AMD EPYC).", "The learned potential PET-MAD, finite-difference Hessian to precondition DFT's steps, 12 runs (47 atoms): 34 to 44 s each on 4 vCPUs (AMD EPYC), summing to 8.1 min.", "r²SCAN single point, 35 runs (47 atoms, 1 k-point, charged cell): 10 to 16 s each on 4 vCPUs (AMD EPYC), summing to 7.3 min.", "Together these used 2.8 vCPU-hours."]}}